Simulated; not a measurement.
{"series": "Ions by the loss of Me from HfCp₃₋ₙMeₙ, in the gas", "what_changes": "the number of Cp ligands that Me replaces, n", "about": "These values are gathered from the members' own records, and the series may have further members that aren't given here. A pair of members is compared in the methods that have both. The methods disagree on it if two put it in opposite orders, each by more than any stated margin, and it's otherwise too close to tell if one is within that margin. Signs are counted likewise. A percentage is null where the mean size is within the margin. Agreement between methods doesn't show that they're right.", "quantities": [{"quantity": "the threshold at 0 K of dissociative attachment, with the electron on what is lost, in eV", "methods_and_checks": ["A threshold is the least energy that an electron has to bring for the parts at rest, with no barrier or resonance calculated, and a negative one means that the step gives out energy. Single points in PySCF, in a triple-zeta basis with diffuse functions (quadruple zeta for CCSD(T)), on ωB97X-D3(BJ) structures, with a shared spin–orbit shift and, unless the value is vertical, zero-point energy. A member may never have been made. Each ion has the lowest form that any start reached. Other isomers weren't searched for, and may lie lower. Thresholds of attachment aren't checked against measurements."], "members": [{"member": "e⁻ + HfCp2Me → HfCp2 + CH3⁻", "note": "The singlet of HfCp2 lies too close to its triplet to be sure of its spin.", "ωB97M-V": 3.25, "PBE0-D3(BJ)": 3.17, "r²SCAN-D4": 3.12, "B2GP-PLYP-D3(BJ)": 3.26}, {"member": "e⁻ + HfCpMe2 → HfCpMe + CH3⁻", "note": "In ωB97M-V, HfCpMe is a mixture of spins (⟨S²⟩ is 0.41, against 0.00 for a pure singlet), and no energy is corrected for that.", "ωB97M-V": 3.04, "PBE0-D3(BJ)": 3.19, "r²SCAN-D4": 3.19, "B2GP-PLYP-D3(BJ)": 3.18, "CCSD(T)": 3.02}, {"member": "e⁻ + HfMe3 → HfMe2 + CH3⁻", "ωB97M-V": 3.0, "PBE0-D3(BJ)": 3.21, "r²SCAN-D4": 3.24, "B2GP-PLYP-D3(BJ)": 3.1, "CCSD(T)": 2.87}], "agreement": {"margin": 0.05, "all methods": {"on_each_member's_sign": {"agree": 3, "disagree": 0}, "on_each_pair's_order": {"agree": 0, "disagree": 2, "too_close_to_tell": 1}}, "PBE0-D3(BJ) against ωB97M-V": {"on_each_member's_sign": {"agree": 3, "disagree": 0}, "on_each_pair's_order": {"agree": 0, "disagree": 0, "too_close_to_tell": 3}, "mean_difference": 0.0933, "mean_absolute_difference_as_percent_of_the_mean_size": 4.7, "mean_absolute_difference_in_changes_between_members_as_percent_of_their_mean_size": 116.0}, "r²SCAN-D4 against ωB97M-V": {"on_each_member's_sign": {"agree": 3, "disagree": 0}, "on_each_pair's_order": {"agree": 0, "disagree": 2, "too_close_to_tell": 1}, "mean_difference": 0.0867, "mean_absolute_difference_as_percent_of_the_mean_size": 5.6, "mean_absolute_difference_in_changes_between_members_as_percent_of_their_mean_size": 148.0}, "B2GP-PLYP-D3(BJ) against ωB97M-V": {"on_each_member's_sign": {"agree": 3, "disagree": 0}, "on_each_pair's_order": {"agree": 2, "disagree": 0, "too_close_to_tell": 1}, "mean_difference": 0.0833, "mean_absolute_difference_as_percent_of_the_mean_size": 2.7, "mean_absolute_difference_in_changes_between_members_as_percent_of_their_mean_size": 52.0}, "CCSD(T) against ωB97M-V": {"on_each_member's_sign": {"agree": 2, "disagree": 0}, "on_each_pair's_order": {"agree": 0, "disagree": 0, "too_close_to_tell": 1}, "mean_difference": -0.075, "mean_absolute_difference_as_percent_of_the_mean_size": 2.5, "mean_absolute_difference_in_changes_between_members_as_percent_of_their_mean_size": null}}}, {"quantity": "the threshold at 0 K of dissociative ionisation, in eV", "methods_and_checks": ["A threshold is the least energy that an electron has to bring for the parts at rest, with no barrier or resonance calculated, and a negative one means that the step gives out energy. Single points in PySCF, in a triple-zeta basis with diffuse functions (quadruple zeta for CCSD(T)), on ωB97X-D3(BJ) structures, with a shared spin–orbit shift and, unless the value is vertical, zero-point energy. A member may never have been made. Each ion has the lowest form that any start reached. Other isomers weren't searched for, and may lie lower. The check that follows covers only the members that are marked as within it. On 16 measured thresholds of dissociative ionisation (of halomethanes, three hydrides and three carbonyls), ωB97M-V is off by a mean of 0.25 eV (2.1%), which passes the limit of 3% that was set beforehand, as do its trends."], "members": [{"member": "e⁻ + HfCp2Me → HfCp2⁺ + CH3 + 2 e⁻", "ωB97M-V": 8.53, "PBE0-D3(BJ)": 8.41, "r²SCAN-D4": 8.39, "B2GP-PLYP-D3(BJ)": 8.5}, {"member": "e⁻ + HfCpMe2 → HfCpMe⁺ + CH3 + 2 e⁻", "ωB97M-V": 9.19, "PBE0-D3(BJ)": 9.03, "r²SCAN-D4": 8.98, "B2GP-PLYP-D3(BJ)": 9.1, "CCSD(T)": 9.18}, {"member": "e⁻ + HfMe3 → HfMe2⁺ + CH3 + 2 e⁻", "ωB97M-V": 9.5, "PBE0-D3(BJ)": 9.4, "r²SCAN-D4": 9.34, "B2GP-PLYP-D3(BJ)": 9.38, "CCSD(T)": 9.52}], "agreement": {"margin": 0.05, "all methods": {"on_each_member's_sign": {"agree": 3, "disagree": 0}, "on_each_pair's_order": {"agree": 3, "disagree": 0}}, "PBE0-D3(BJ) against ωB97M-V": {"on_each_member's_sign": {"agree": 3, "disagree": 0}, "on_each_pair's_order": {"agree": 3, "disagree": 0}, "mean_difference": -0.127, "mean_absolute_difference_as_percent_of_the_mean_size": 1.4, "mean_absolute_difference_in_changes_between_members_as_percent_of_their_mean_size": 6.2}, "r²SCAN-D4 against ωB97M-V": {"on_each_member's_sign": {"agree": 3, "disagree": 0}, "on_each_pair's_order": {"agree": 3, "disagree": 0}, "mean_difference": -0.17, "mean_absolute_difference_as_percent_of_the_mean_size": 1.9, "mean_absolute_difference_in_changes_between_members_as_percent_of_their_mean_size": 7.2}, "B2GP-PLYP-D3(BJ) against ωB97M-V": {"on_each_member's_sign": {"agree": 3, "disagree": 0}, "on_each_pair's_order": {"agree": 3, "disagree": 0}, "mean_difference": -0.08, "mean_absolute_difference_as_percent_of_the_mean_size": 0.9, "mean_absolute_difference_in_changes_between_members_as_percent_of_their_mean_size": 9.3}, "CCSD(T) against ωB97M-V": {"on_each_member's_sign": {"agree": 2, "disagree": 0}, "on_each_pair's_order": {"agree": 1, "disagree": 0}, "mean_difference": 0.005, "mean_absolute_difference_as_percent_of_the_mean_size": 0.2, "mean_absolute_difference_in_changes_between_members_as_percent_of_their_mean_size": 9.7}}}, {"quantity": "the threshold at 0 K of dissociative attachment, with the electron on what remains, in eV", "methods_and_checks": ["A threshold is the least energy that an electron has to bring for the parts at rest, with no barrier or resonance calculated, and a negative one means that the step gives out energy. Single points in PySCF, in a triple-zeta basis with diffuse functions (quadruple zeta for CCSD(T)), on ωB97X-D3(BJ) structures, with a shared spin–orbit shift and, unless the value is vertical, zero-point energy. A member may never have been made. Each ion has the lowest form that any start reached. Other isomers weren't searched for, and may lie lower. Thresholds of attachment aren't checked against measurements."], "members": [{"member": "e⁻ + HfCp2Me → HfCp2⁻ + CH3", "ωB97M-V": 3.21, "PBE0-D3(BJ)": 2.8, "r²SCAN-D4": 2.62, "B2GP-PLYP-D3(BJ)": 3.02}, {"member": "e⁻ + HfCpMe2 → HfCpMe⁻ + CH3", "note": "In the reference determinant of B2GP-PLYP-D3(BJ), HfCpMe⁻ is a mixture of spins (⟨S²⟩ is 0.98, against 0.75 for a pure doublet), which makes B2GP-PLYP-D3(BJ) less sure.", "ωB97M-V": 2.75, "PBE0-D3(BJ)": 2.71, "r²SCAN-D4": 2.6, "B2GP-PLYP-D3(BJ)": 2.71, "CCSD(T)": 2.51}, {"member": "e⁻ + HfMe3 → HfMe2⁻ + CH3", "ωB97M-V": 2.74, "PBE0-D3(BJ)": 2.74, "r²SCAN-D4": 2.69, "B2GP-PLYP-D3(BJ)": 2.7, "CCSD(T)": 2.53}], "agreement": {"margin": 0.05, "all methods": {"on_each_member's_sign": {"agree": 3, "disagree": 0}, "on_each_pair's_order": {"agree": 0, "disagree": 1, "too_close_to_tell": 2}}, "PBE0-D3(BJ) against ωB97M-V": {"on_each_member's_sign": {"agree": 3, "disagree": 0}, "on_each_pair's_order": {"agree": 2, "disagree": 0, "too_close_to_tell": 1}, "mean_difference": -0.15, "mean_absolute_difference_as_percent_of_the_mean_size": 5.2, "mean_absolute_difference_in_changes_between_members_as_percent_of_their_mean_size": 87.2}, "r²SCAN-D4 against ωB97M-V": {"on_each_member's_sign": {"agree": 3, "disagree": 0}, "on_each_pair's_order": {"agree": 0, "disagree": 1, "too_close_to_tell": 2}, "mean_difference": -0.263, "mean_absolute_difference_as_percent_of_the_mean_size": 9.1, "mean_absolute_difference_in_changes_between_members_as_percent_of_their_mean_size": 114.9}, "B2GP-PLYP-D3(BJ) against ωB97M-V": {"on_each_member's_sign": {"agree": 3, "disagree": 0}, "on_each_pair's_order": {"agree": 2, "disagree": 0, "too_close_to_tell": 1}, "mean_difference": -0.09, "mean_absolute_difference_as_percent_of_the_mean_size": 3.1, "mean_absolute_difference_in_changes_between_members_as_percent_of_their_mean_size": 31.9}, "CCSD(T) against ωB97M-V": {"on_each_member's_sign": {"agree": 2, "disagree": 0}, "on_each_pair's_order": {"agree": 0, "disagree": 0, "too_close_to_tell": 1}, "mean_difference": -0.225, "mean_absolute_difference_as_percent_of_the_mean_size": 8.2, "mean_absolute_difference_in_changes_between_members_as_percent_of_their_mean_size": null}}}]}